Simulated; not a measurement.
{"formula": "C5H4BrNO3", "space_group": "Pna2_1", "property": "relaxed structure and formation energy", "method": {"name": "r²SCAN+rVV10", "program": "dft", "known_error": "On molecular and organic crystals with hydrogen in our tests, none with a Hubbard U, it put 14 formation energies 0.1 eV per atom below their measured enthalpies, and made volumes 5% too small, on average. Its competing phases and elements may have used any of our builds. Put on one zero, their energies agreed within 0.13 meV per atom in nine of ten, but about one magnetic run in fifty ended in another state."}, "notes": ["The hull is built from a list of measured and predicted phases of these elements, in the same method. Most of those were relaxed by a learned potential and then loosely by DFT, which in a few left the potential's cell as it was.", "The formation energy leaves out zero-point energy, which matters with so much hydrogen.", "The cohesive energy is relative to free atoms, and not to free molecules.", "An organic compound can lie far above the hull and still keep, since its bonds change only over high barriers.", "The groups are judged by their atoms' distances, and leave out bonds to metals.", "A label such as C1 counts that element's sites, in the structure's order.", "The formation energy is relative to graphite, H₂ molecules, O₂ molecules, N₂ molecules and solid Br₂.", "Our list of phases has no other structure of this formula, so none was compared.", "In a crystal of molecules, the gap in r²SCAN+rVV10 was typically 35 to 45% narrower than by G₀W₀ in our tests."], "structure": {"cell": {"a": 7.2, "b": 15.664, "c": 5.498}, "sites": [["C", "4a", 0.0734, 0.2012, 0], ["C", "4a", 0.1577, 0.2167, 0.2185], ["C", "4a", 0.166, 0.0778, 0.1269], ["C", "4a", 0.1871, 0.9853, 0.106], ["C", "4a", 0.2181, 0.136, 0.3009], ["H", "4a", 0.0555, 0.9521, 0.0846], ["H", "4a", 0.1738, 0.2779, 0.3056], ["H", "4a", 0.2072, 0.6225, 0.9667], ["H", "4a", 0.235, 0.4588, 0.7573], ["O", "4a", 0.0032, 0.3335, 0.8651], ["O", "4a", 0.0749, 0.1175, 0.9426], ["O", "4a", 0.0974, 0.7766, 0.1599], ["N", "4a", -0.0116, 0.2559, 0.831], ["Br", "4a", 0.1733, 0.4543, 0.3083]], "relaxed_in": "r²SCAN+rVV10", "before_relaxation": {"source": "a measured one from the Crystallography Open Database", "space_group": "Pna2_1", "cell": {"a": 7.637, "b": 15.95, "c": 5.545}, "sites": [["C", "4a", 0.0827, 0.2001, 0], ["C", "4a", 0.171, 0.2153, 0.2091], ["C", "4a", 0.1758, 0.0785, 0.129], ["C", "4a", 0.1924, 0.9869, 0.11], ["C", "4a", 0.2216, 0.1344, 0.2986], ["H", "4a", 0.0768, 0.9618, 0.1061], ["H", "4a", 0.1937, 0.2671, 0.2792], ["H", "4a", 0.2244, 0.623, 0.945], ["H", "4a", 0.2466, 0.4655, 0.7506], ["O", "4a", 0.0152, 0.3289, 0.8693], ["O", "4a", 0.0825, 0.1166, 0.9396], ["O", "4a", 0.0835, 0.7777, 0.1657], ["N", "4a", 0.0015, 0.2541, 0.835], ["Br", "4a", 0.1789, 0.4556, 0.3183]]}}, "values": {"formation_energy_eV_per_atom": -0.156, "energy_above_hull_meV_per_atom": 546, "cohesive_energy_eV_per_atom": 4.64, "band_gap_eV": 2.53, "gap_is_direct": true, "least_direct_gap_eV": 2.53, "density_g_per_cm3": 2.21, "volume_Å3_per_atom": 11.07, "magnetic_order": "none", "covalent_groups_of_non_metals_per_formula_unit": {"C5H4BrNO3": 1}, "dimensions_of_bonding": 0, "is_polar": true, "nearest_neighbours_Å": {"C–H": 1.08, "O–N": 1.23, "C–O": 1.35, "C–Br": 1.98}, "neighbours": {"C1": "1 O at 1.35 Å, 1 C at 1.37 Å and 1 N at 1.40 Å", "C2 and C5": "1 H at 1.08 Å and 2 C at 1.37 to 1.41 Å (C–C–C 105 to 107°)", "C3": "1 O at 1.36 Å and 2 C at 1.37 and 1.46 Å", "C4": "2 H at 1.09 Å (111° apart), 1 C at 1.46 Å and 1 Br at 1.98 Å (C–C–Br 111°)", "H1, H2, H3 and H4": "1 C at 1.08 to 1.09 Å", "O1 and O3": "1 N at 1.23 to 1.24 Å", "O2": "2 C at 1.35 and 1.36 Å (106° apart)", "N": "2 O at 1.23 and 1.24 Å (124° apart) and 1 C at 1.40 Å", "Br": "1 C at 1.98 Å"}, "lowest_mixture_of_other_formulas": [{"formula": "NH4Br", "space_group": "P-43m", "share_of_atoms": 0.429, "formation_energy_eV_per_atom": -0.6, "structure_is_from": "the Materials Project"}, {"formula": "CO2", "space_group": "Pa-3", "share_of_atoms": 0.321, "formation_energy_eV_per_atom": -1.384, "structure_is_from": "the Materials Project"}, {"formula": "C", "share_of_atoms": 0.25}], "energy_above_that_mixture_meV_per_atom": 546}, "measured": ["Measured at 295 K: a = 7.637 Å, b = 15.950 Å and c = 5.545 Å (Zeitschrift für Kristallographie - New Crystal Structures 224, 161, 2009; COD 8103024). The relaxed volume is 8.2% smaller. In the measured cell, the relaxed fractional coordinates put every atom but H within 0.12 Å of its measured place, and every H within 0.28 Å. A measured place of H is often rough, above all where it was found with X-rays, which hardly see H and put it too near the atom that it is bonded to.", "Measured: volume 12.06 Å³/atom (295 K, diffraction)."], "notes_on_the_results": {"notes": ["DFT reaches this structure both by itself and after a learned potential has taken the relaxation's first steps. No distortion of lower symmetry was looked for, except any that an order of spins or orbitals brings, so the crystal may be unstable against one.", "Its volume ends 8% smaller than in the measured structure from which it began. The calculation leaves out thermal and zero-point expansion.", "The strongest bonds, judged by their lengths, form separate C₅H₄O₃NBr groups, and the shortest contact between those is H–O at 2.44 Å. Between atoms other than H it is C–O at 3.05 Å.", "The relaxed crystal is itself among the listed phases, and the Materials Project or the COD lists a sample in its space group.", "No moments survive from a start with parallel spins.", "The band gap is direct, at the zone-boundary point k = (0, 0, 0.5). The conduction bands are as low at the zone-boundary point k = (0, 0.5, 0.5), to within 0.01 eV. Here k is in the reciprocal axes of the conventional cell."]}, "run_times": {"relaxation_and_ground_state": ["The learned potential PET-MAD, first guess at the structure, which DFT may not use (56 atoms): 30 s on 4 vCPUs (AMD EPYC).", "r²SCAN+rVV10 single point, 2 runs (56 atoms, 12 k-points, spin-polarised): 12 to 24 s each on 16 vCPUs.", "r²SCAN+rVV10 relaxation, 5 runs (56 atoms): from 9 s (18 k-points, 2 steps) to 38 s (12 k-points, 10 steps) on 16 vCPUs, summing to 1.9 min.", "r²SCAN+rVV10 single point with band energies, 4 runs (56 atoms, 18 k-points): from 17 s (bands at 48 k-points) to 25 s (bands at 27 k-points) on 16 vCPUs, summing to 78 s.", "Together these used 62 vCPU-minutes."]}}